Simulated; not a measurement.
{"formula": "As2O3", "space_group": "P2_1/c", "property": "relaxed structure and ground state", "method": {"name": "r²SCAN+D4", "program": "dft", "in_general": "The crystal is relaxed with density functional theory in a plane-wave PAW code, using r²SCAN+D4, with spin. That is r²SCAN, a meta-GGA functional, with the D4 correction for dispersion forces. DFT starts from a learned potential's guess (PET-MAD or PET-OMat) where that lies near the starting structure, and from the starting structure too where the guess goes far. A few collinear magnetic orders are tried wherever a moment survives, and the relaxation keeps the starting symmetry unless such an order lowers it. All this is at 0 K, for perfectly ordered crystals, without zero-point energy, spin–orbit coupling or a Hubbard U. D4 adds an attraction between pairs of atoms, whose strength goes by their elements, their numbers of neighbours and their estimated charges, and a term for triples. For many elements the pairs' strength can change abruptly with the number of neighbours, which put steps of up to 40 meV per atom in the energies of their measured crystals as we scaled the cells. Such steps turned up with Be, Na, Mg, K, Ca, Cr, Mn, Fe, Co, Ni, Rb, Sr, Tc, Ru, Pd, In, Sn, Cs, Ba, Eu, Re, Os, Tl and Pb, though seldom with some of them. Smaller ones, of up to about 7 meV per atom, also turned up with some of the other elements, most often Mo and W."}, "values": {"volume_Å3_per_atom": 15.53, "density_g_per_cm3": 4.23, "formation_energy_eV_per_atom": -1.293, "band_gap_eV": 4.27, "least_direct_gap_eV": 4.44, "magnetic_order": "none"}, "structure": {"cell": {"a": 4.54, "b": 12.912, "c": 6.71, "beta": 127.84}, "sites": [["As", "4e", 0.1518, 0.1488, 0.1466], ["As", "4e", 0.2845, 0.0999, 0.7413], ["O", "4e", -0.0013, 0.6008, 0.6565], ["O", "4e", 0.1398, 0.2176, 0.5677], ["O", "4e", 0.3143, 0.6406, 0.4517]], "relaxed_in": "r²SCAN+D4", "starting_structure": "a measured one from the Crystallography Open Database", "before_relaxation": {"space_group": "P2_1/c", "cell": {"a": 4.53, "b": 12.99, "c": 6.698, "beta": 128.56}, "sites": [["As", "4e", 0.1459, 0.1496, 0.1416], ["As", "4e", 0.2846, 0.1017, 0.7423], ["O", "4e", 0.01, 0.6025, 0.6613], ["O", "4e", 0.1271, 0.219, 0.5647], ["O", "4e", 0.3156, 0.6381, 0.4608]]}}, "measured": ["Measured at an unlisted temperature: a = 4.530 Å, b = 12.990 Å, c = 6.698 Å and β = 128.56° (Pertlik, Monatshefte für Chemie - Chemical Monthly, 1978; COD 9009693). The relaxed volume is 0.8% larger. In the measured cell, the relaxed fractional coordinates put every atom within 0.07 Å of its measured place."], "notes_on_the_results": {"notes": ["Relaxed As₂O₃: space group P2_1/c, 20 atoms in the primitive cell, 15.53 Å³ per atom, 4.23 g/cm³", "Neighbours: As1 has 3 O (1 at 1.79, 1 at 1.80 and 1 at 1.81 Å) [AsO₃ trigonal pyramid]. As2 has 3 O (1 at 1.78, 1 at 1.79 and 1 at 1.80 Å) [AsO₃ trigonal pyramid]. O1 has 2 As at 1.79 and 1.81 Å (125° apart). O2 has 2 As at 1.78 and 1.80 Å (134° apart). O3 has 2 As at 1.79 and 1.80 Å (125° apart).", "The strongest bonds, judged by their lengths, form layers, and the shortest contact between those is As–O at 3.31 Å.", "Formation energy: −1.293 eV per atom, from grey As (space group R-3m) and O₂ molecules.", "Magnetism: no moments survive from a start with parallel spins.", "Band gap (r²SCAN+D4): 4.27 eV, indirect, from a point near k = (0.09, 0.06, 0.02) to a point near k = (0.35, 0, −0.63). The least direct gap is 4.44 eV, at a point near k = (0.32, 0, −0.59). Here k is in the reciprocal axes of the conventional cell."]}, "run_times": {"this_calculation": ["r²SCAN+D4 single point (20 atoms, 30 k-points, spin-polarised): 48 s on 4 vCPUs (AMD EPYC).", "r²SCAN+D4 relaxation, 2 runs (20 atoms): 12 s (112 k-points, 2 steps) and 33 s (30 k-points, 12 steps) on 16 vCPUs (AMD EPYC).", "r²SCAN+D4 single point with band energies, 3 runs (20 atoms, 30 k-points): from 5 s (bands at 26 k-points) to 12 s (bands at 83 k-points) on 16 vCPUs, summing to 26 s.", "Together these used 22 vCPU-minutes."]}}